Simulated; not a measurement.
{"material": "a (110) superlattice of rock-salt SrO and BaO, with 2 and 1 planes of cations in turn, stress-free", "wanted": "its energy against competing phases", "series": ["a (hkl) superlattice of rock-salt SrO and BaO, with 2 and 1 planes of cations in turn, stress-free: the layers' plane changes", "a (110) superlattice of rock-salt SrO and BaO, stress-free: the number of planes of each changes"], "method": "Plane-wave PAW DFT in VASP 6.6.1 (a patched build, r10), at 0 K and without spin, in a neutral periodic cell, Sr₈Ba₄O₁₂. It has a cutoff of 600 eV, mostly the GW potentials, a correction for Pulay stress, and 9 k-points, moved a quarter of a step off Γ. The learned potential PET-MAD searched for distortions from 34 shaken starts, and PBEsol relaxed its lowest minimum. Each functional relaxed the atoms and the lattice itself, and went on downhill wherever a vibration at Γ was unstable, alone or with a strain, whose stiffness was taken from the learned potential. So only distortions with this cell's period were tried. Each other phase has its own search and relaxations, in a cell and on a k-mesh of its own. HSE06's energies are for the r²SCAN+rVV10 structures, as PBEsol's on a fine k-mesh plus the hybrid's change from it on a coarse one.", "definitions": "A formula unit is that of the undoped host, SrO, with its share of any added or missing atoms. Energies have no zero-point or thermal part, and no surfaces. A cell's framework is the bonds of the cations on Sr's sites, up to 1.3 times each one's mean length. The cell counts as its phase while it keeps most of the ideal framework's bonds, gains few others, and keeps roughly its shape, so it may be tilted, distorted, or rebuilt around a dopant. Coordinations are Hoppe's effective ones. Other compounds of these elements, which weren't tried, may lie lower.", "known_errors": ["Against measurements, where the first method is judged by marks that were set beforehand.", "Whether (Be,Mg)O films grow as rock salt or as wurtzite, in r²SCAN+rVV10, PBEsol, the LDA and HSE06: it's right in 2, 2, 2 and 2 of 2 (mark 100%). That passes.", "No superlattice has a check against measurements.", "No energy of splitting has a check against measurements.", "In four cases, finer k-meshes moved these energies by up to 1.5 meV per formula unit (6% of that difference), and HSE06's by up to 4 meV (1% of that one).", "The learned potential slightly favours polar forms. Of the first 135 cells that were searched again from another seed, two ended lower, by 1 and 4 meV per formula unit. "], "a_formula_unit_could_split_into": {"rock-salt SrO": 0.667, "rock-salt BaO": 0.333}, "its energy over the compounds into which it could split, in meV per formula unit": {"r²SCAN+rVV10": 49.2, "PBEsol": 42.8, "LDA": 46.6, "HSE06": 47.6, "methods_agree_on_the_sign": "yes"}, "each_phase_in_r²SCAN+rVV10": {"rock-salt": {"space_group": "Immm", "a_b_c_A": [5.27, 5.27, 5.282], "volume_per_formula_unit_A3": 36.68, "mean_bond_A_and_coordination": {"Sr": [2.601, 5.9], "Ba": [2.696, 6.0]}, "framework's_bonds": {"ideal": 72, "lost": 0, "new": 0}, "largest_shift_from_an_ideal_site_A": 0.13, "HSE06_gap_eV": 3.93}, "rock-salt SrO": {"space_group": "Fm-3m", "a_b_c_A": [5.142, 5.142, 5.142], "volume_per_formula_unit_A3": 33.99, "mean_bond_A_and_coordination": {"Sr": [2.571, 6.0]}, "framework's_bonds": {"ideal": 48, "lost": 0, "new": 0}, "largest_shift_from_an_ideal_site_A": 0.0, "HSE06_gap_eV": 4.81}, "rock-salt BaO": {"space_group": "Fm-3m", "a_b_c_A": [5.521, 5.521, 5.521], "volume_per_formula_unit_A3": 42.08, "mean_bond_A_and_coordination": {"Ba": [2.761, 6.0]}, "framework's_bonds": {"ideal": 48, "lost": 0, "new": 0}, "largest_shift_from_an_ideal_site_A": 0.0, "HSE06_gap_eV": 3.31}}, "run_times": ["a search with the learned potential PET-MAD, 3 runs (16 to 24 atoms): 40 to 72 s each on 16 vCPUs (AMD EPYC).", "PBEsol relaxation in VASP, 6 runs (16 to 24 atoms): 122 to 498 s each on 16 vCPUs (AMD EPYC).", "PBEsol forces on displaced atoms in VASP, 3 runs (16 to 24 atoms): 356 to 1,458 s each on 16 vCPUs (AMD EPYC).", "r²SCAN+rVV10 relaxation in VASP, 3 runs (16 to 24 atoms): 811 to 1,218 s each on 16 vCPUs (AMD EPYC).", "PBEsol permittivity and Born charges by perturbation theory in VASP, 4 runs (16 to 24 atoms): 752 to 1,336 s each on 16 vCPUs (AMD EPYC, Intel Xeon).", "r²SCAN+rVV10 forces on displaced atoms in VASP, 5 runs (16 to 24 atoms): 663 to 1,448 s each on 16 vCPUs (AMD EPYC, Intel Xeon).", "r²SCAN+rVV10 relaxation under constant forces in VASP (24 atoms): 796 s on 16 vCPUs (AMD EPYC).", "r²SCAN+rVV10 levels on a fine mesh in VASP (24 atoms): 899 s on 16 vCPUs (AMD EPYC).", "PBEsol relaxation under constant forces in VASP (24 atoms): 306 s on 16 vCPUs (AMD EPYC).", "PBEsol levels on a fine mesh in VASP, 4 runs (16 to 24 atoms): 141 to 643 s each on 16 vCPUs (AMD EPYC, Intel Xeon).", "LDA relaxation in VASP, 3 runs (16 to 24 atoms): 287 to 1,022 s each on 16 vCPUs (AMD EPYC).", "LDA forces on displaced atoms in VASP, 3 runs (16 to 24 atoms): 158 to 811 s each on 16 vCPUs (AMD EPYC, Intel Xeon).", "LDA permittivity and Born charges by perturbation theory in VASP (24 atoms): 1,256 s on 16 vCPUs (AMD EPYC).", "LDA relaxation under constant forces in VASP (24 atoms): 382 s on 16 vCPUs (AMD EPYC).", "LDA levels on a fine mesh in VASP (24 atoms): 542 s on 16 vCPUs (AMD EPYC).", "HSE06 single point in VASP, 3 runs (16 to 24 atoms): 338 to 953 s each on 32 vCPUs (AMD EPYC).", "dielectric-dependent hybrid single point in VASP (24 atoms): 1,005 s on 32 vCPUs (AMD EPYC)."]}